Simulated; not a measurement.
{"material": "amorphous Ge₄₂Sb₇Te₃₀Se₂₁", "family": "selector and phase-change alloys", "design": {"base": "Ge", "second": "Se", "second_percent": 21, "third": "Te", "third_percent": 30, "fourth": "Sb", "fourth_percent": 7}, "nominal_atomic_percent": {"Ge": 42.0, "Sb": 7.0, "Se": 21.0, "Te": 30.0}, "method": "One cell of this glass, which learned potentials quenched from the melt and DFT then relaxed. One cell's values scatter about the glass's. The melts were cooled under a load, which was chosen to bring six trial glasses near their measured densities. So fast a quench leaves more disorder than a real glass has, and the composition may really crystallise or unmix. VASP then calculated the cells in r²SCAN+rVV10 at one k-point, without spin. A cell counts as relaxed if no force is over 0.15 eV/Å. A learned potential proposes how the ions follow a strain or a field, and directions in which it slides are pinned. That can leave one cell's modulus a fifth too high. The moduli are Voigt's averages, an upper bound. Neighbours are counted within 0.4 Å of the sum of their covalent radii but not across four-membered rings, and their means are over the atoms. The mean bond length averages each kind of bond's median. The formation energy is from the elements' crystals and molecules, whose runs had their own cutoff and k-meshes, with no correction. The electrons' responses are plain r²SCAN's. The spectrum is of independent electrons on a finer mesh, with the empty bands raised by HSE06's shift. Tauc's line is fitted where α is 100,000 to 400,000 per cm. The index is at 1550 nm, from that spectrum alone. The index leaves out the defects' absorption, below the Tauc gap or under 0.25 eV in r²SCAN. A nearly gapless cell's index can be a fifth from the others'.", "check_against_measurements": {"summary": "Against measurements on chalcogenide films and glasses, this method's mean error, and its root-mean-square error in a change, were: density 3% low and 4% (32 cases, and 1 with no value); Young's modulus 14% low and 20% (32 cases); index 7% high and 11% (18 cases); dielectric constant κ 4% high and 24% (8 cases, and 2 with no value); Tauc gap 22% low and 29% (27 cases). Over amorphous materials of all sorts, they were 1% high and 2% for 50 bond lengths, and 1% high and 13% for 53 coordination numbers. Between like materials the Tauc gap did no better than predicting no change. There were too few cases to judge dielectric constant κ. No formation energy or thermal conductivity was compared.", "properties": {"density": {"bar": "met", "least_change_taken_as_resolved": "10%"}, "Young's modulus": {"bar": "missed, with an error in a change of 20%, against a bar of 13% and 44% for predicting no change", "least_change_taken_as_resolved": "22%"}, "refractive index": {"bar": "missed, with an error in a change of 11%, against a bar of 3.5% and 22% for predicting no change", "least_change_taken_as_resolved": "13%"}, "mean bond length": {"bar": "missed, with an error in a change of 2.7% among films, against a bar of 2% and 22% for predicting no change", "least_change_taken_as_resolved": "4%"}, "mean coordination number": {"bar": "missed, with an error in a change of 13% (15% among films), against a bar of 10% and 69% for predicting no change", "least_change_taken_as_resolved": "17%"}}, "failed": {"Tauc gap, between like materials": "an error in a change of 29%, against a bar of 9% and 24% for predicting no change"}}, "atoms_in_the_cell": {"Ge": 42, "Sb": 8, "Se": 21, "Te": 30}, "density_g_per_cm3": 5.37, "youngs_modulus_gpa": 27.922, "mean_coordination": 2.871, "mean_bond_length_angstrom": 2.663, "formation_energy_ev_per_atom": -0.015, "bulk_modulus_gpa": 19.227, "shear_modulus_gpa": 11.098, "failures": [], "structure_from_the_learned_potential": {"cubic_cell_side_angstrom": 14.346, "positions_angstrom": {"Ge": [[13.958, 11.721, 13.841], [7.858, 11.958, 11.509], [3.994, 1.244, 0.129], [1.543, 11.594, 12.299], [1.08, 5.49, 7.281], [12.331, 7.638, 8.8], [3.364, 2.761, 6.325], [9.336, 9.629, 2.899], [6.475, 5.466, 9.76], [13.273, 5.421, 12.177], [9.408, 1.229, 4.731], [0.853, 10.825, 10.073], [8.402, 5.141, 5.963], [6.695, 13.781, 9.037], [4.528, 0.28, 10.055], [14.156, 7.501, 0.677], [9.553, 10.903, 7.774], [13.41, 11.853, 8.725], [4.692, 10.307, 2.624], [12.923, 1.569, 13.9], [11.855, 11.275, 2.28], [3.71, 6.913, 2.607], [12.138, 4.047, 6.466], [10.096, 4.834, 9.469], [3.528, 2.816, 2.096], [7.485, 6.483, 2.135], [4.696, 9.683, 10.949], [2.532, 13.821, 11.568], [2.163, 6.51, 9.334], [6.03, 1.765, 12.936], [8.347, 5.241, 12.833], [4.206, 14.146, 3.57], [5.698, 8.827, 4.487], [0.906, 7.445, 4.367], [1.625, 2.753, 10.721], [0.909, 7.04, 12.484], [5.612, 12.119, 6.606], [11.127, 14.02, 5.74], [3.516, 9.153, 7.076], [7.401, 9.627, 14.132], [6.79, 0.566, 4.438], [8.887, 8.782, 10.832]], "Sb": [[7.79, 3.406, 1.597], [12.667, 14.34, 9.314], [14.291, 11.71, 6.184], [12.612, 0.869, 2.64], [0.315, 8.242, 10.16], [11.666, 5.741, 3.388], [9.406, 14.022, 14.275], [6.652, 1.503, 7.211]], "Se": [[7.595, 10.672, 9.482], [6.124, 9.606, 6.721], [9.371, 10.57, 12.745], [10.606, 13.563, 2.294], [4.69, 2.495, 10.901], [10.808, 6.18, 5.857], [4.399, 6.804, 4.905], [4.26, 7.46, 8.764], [13.299, 5.151, 8.453], [1.508, 3.155, 7.851], [6.213, 4.132, 13.886], [2.302, 8.83, 2.618], [3.822, 13.466, 1.254], [5.502, 7.625, 1.182], [8.182, 3.823, 10.768], [1.075, 0.246, 9.795], [10.641, 2.645, 3.253], [7.505, 12.68, 5.185], [1.886, 1.168, 13.207], [7.899, 7.866, 4.216], [2.591, 5.494, 11.483]], "Te": [[12.627, 5.204, 0.329], [9.365, 2.707, 7.042], [13.336, 0.807, 6.592], [5.596, 4.051, 7.462], [11.463, 10.391, 9.624], [0.021, 12.357, 1.995], [7.176, 0.624, 1.459], [0.354, 8.913, 6.632], [9.928, 13.578, 8.053], [10.285, 2.271, 13.741], [13.908, 4.359, 4.402], [5.63, 3.597, 3.484], [12.323, 13.462, 12.733], [5.598, 11.736, 12.691], [13.191, 2.938, 11.321], [3.233, 11.229, 9.032], [12.965, 8.293, 3.175], [6.804, 7.412, 11.951], [3.724, 0.339, 7.41], [2.062, 1.436, 3.803], [7.453, 11.294, 1.954], [12.711, 9.425, 13.609], [8.417, 6.698, 8.253], [2.868, 9.49, 13.041], [3.554, 11.85, 4.706], [8.468, 0.062, 11.055], [9.448, 7.845, 0.831], [2.257, 5.041, 1.544], [11.667, 11.459, 5.083], [11.107, 6.728, 11.208]]}}, "structure_relaxed_by_dft": {"cubic_cell_side_angstrom": 14.327, "positions_angstrom": {"Ge": [[13.975, 11.754, 13.898], [7.992, 11.973, 11.477], [3.892, 1.274, 0.158], [1.589, 11.621, 12.371], [1.076, 5.345, 7.14], [12.197, 7.737, 8.959], [3.461, 2.877, 6.163], [9.255, 9.586, 3.028], [6.311, 5.362, 9.835], [13.252, 5.341, 12.276], [9.596, 1.268, 4.958], [0.855, 10.845, 10.128], [8.371, 5.161, 6.11], [6.707, 13.653, 9.166], [4.572, 0.366, 10.07], [14.323, 7.488, 0.73], [9.557, 10.818, 7.692], [13.422, 11.836, 8.672], [4.685, 10.221, 2.611], [13.039, 1.61, 13.781], [11.705, 11.154, 2.271], [3.639, 6.885, 2.627], [11.972, 4.643, 6.405], [10.028, 4.915, 9.57], [3.482, 2.825, 2.147], [7.455, 6.428, 2.095], [4.753, 9.775, 11.066], [2.63, 13.807, 11.571], [2.025, 6.527, 9.194], [5.882, 1.799, 12.884], [8.187, 5.219, 12.891], [4.278, 14.142, 3.474], [5.633, 8.74, 4.504], [0.844, 7.288, 4.417], [1.699, 2.622, 10.666], [0.989, 6.937, 12.481], [5.586, 12.02, 6.615], [11.755, 14.308, 5.059], [3.444, 9.141, 7.111], [7.299, 9.705, 14.117], [7.114, 0.478, 4.558], [8.907, 8.766, 10.952]], "Sb": [[7.736, 3.304, 1.495], [12.386, 14.273, 9.094], [14.317, 11.542, 6.108], [12.357, 0.729, 2.485], [0.256, 8.247, 10.249], [11.325, 5.93, 3.182], [9.385, 14.051, 14.058], [6.8, 1.271, 7.241]], "Se": [[7.641, 10.608, 9.512], [6.02, 9.526, 6.753], [9.371, 10.613, 12.896], [10.358, 13.37, 2.199], [4.451, 2.628, 10.782], [10.784, 6.629, 5.796], [4.314, 6.717, 4.93], [4.179, 7.405, 8.732], [13.25, 5.032, 8.365], [1.743, 3.142, 7.906], [5.991, 4.149, 13.825], [2.19, 8.798, 2.739], [3.591, 13.435, 1.18], [5.414, 7.619, 1.197], [8.158, 3.785, 10.8], [1.117, 0.236, 9.863], [10.308, 2.59, 3.06], [7.623, 12.513, 5.333], [1.834, 1.23, 13.146], [7.832, 7.733, 4.269], [2.475, 5.377, 11.302]], "Te": [[12.892, 5.048, 0.523], [10.014, 2.94, 7.099], [13.654, 0.773, 6.625], [6.013, 3.946, 7.385], [11.446, 10.392, 9.636], [14.217, 12.316, 2.125], [7.073, 0.557, 1.22], [0.144, 8.776, 6.652], [9.981, 13.488, 7.728], [10.35, 2.331, 13.681], [13.479, 4.275, 4.326], [5.65, 3.531, 3.473], [12.374, 13.446, 12.693], [5.686, 11.899, 12.645], [13.182, 2.903, 11.268], [3.239, 11.24, 9.08], [12.959, 8.23, 3.078], [6.777, 7.438, 11.969], [3.992, 0.452, 7.306], [2.022, 1.411, 3.849], [7.341, 11.238, 2.081], [12.873, 9.378, 13.53], [8.313, 6.749, 8.381], [2.939, 9.553, 13.141], [3.585, 11.828, 4.668], [8.577, 0.128, 10.985], [9.402, 7.922, 0.84], [2.107, 5.02, 1.632], [11.62, 11.616, 5.045], [11.088, 6.718, 11.425]]}}, "run_times": ["melt and quench on a learned NEP in LAMMPS, and an anneal on PET-MAD-S 1.6, 6 runs (99 to 101 atoms): 1,064 to 1,320 s each on 4 vCPUs (AMD EPYC).", "r²SCAN+rVV10 relaxation in VASP, 6 runs (99 to 101 atoms): 327 to 1,062 s each on 16 vCPUs (AMD EPYC, Intel Xeon).", "r²SCAN response to a field in VASP, with no result, 2 runs: 60 to 10,186 s each on 16 vCPUs (AMD EPYC, Intel Xeon).", "r²SCAN+rVV10 elastic constants in VASP, 6 runs (99 to 101 atoms): 759 to 1,100 s each on 16 vCPUs (AMD EPYC, Intel Xeon).", "HSE06 levels in VASP, 4 runs (99 to 101 atoms): 151 to 241 s each on 16 vCPUs (AMD EPYC, Intel Xeon).", "r²SCAN optical spectrum in VASP, 4 runs (99 to 101 atoms): 382 to 635 s each on 16 vCPUs (AMD EPYC, Intel Xeon).", "r²SCAN response to a field in VASP, 2 runs (101 atoms): 2,544 to 2,712 s each on 16 vCPUs (AMD EPYC, Intel Xeon).", "r²SCAN+rVV10 force constants in VASP, 2 runs (101 atoms): 613 to 711 s each on 16 vCPUs (AMD EPYC)."]}